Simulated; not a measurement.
{"formula": "SrCu10In", "space_group": "Pmmm", "property": "Bader charges", "method": {"name": "r²SCAN, with Bader's analysis of the density", "program": "our DFT code", "known_error": "In our tests on over 100 crystals, our DFT code's and VASP's mean charges of an element differed by 0.01 e in the median, and by about 0.3 e at most, in perchlorates, where our DFT code's match a calculation with all the electrons."}, "notes": ["Sites are numbered by element in the order of the structure's list, and are given only where an element's atoms differ by 0.05 e or more.", "A Bader charge is not an oxidation state: in a salt it's usually smaller, and in an alloy it also counts how the atoms share the space.", "Our own script averages the atoms' charges, and gives any maximum of the density on a bond between two like atoms of a non-metal or metalloid to those atoms.", "Electrons between the atoms, as in an electride, count as an atom's unless the density has a maximum there."], "values": {"mean_charges_e": {"Sr": 1.34, "Cu": -0.19, "In": 0.52}, "charges_of_unlike_sites_e": {"Cu1": -0.1, "Cu2": -0.25, "Cu3": -0.15, "Cu4": -0.23, "Cu5": -0.18}, "mean_basin_volumes_Å3": {"Sr": 17.1, "Cu": 14.0, "In": 19.2}}, "structure": {"cell": {"a": 4.072, "b": 4.97, "c": 8.72}, "sites": [["Sr", "1a", 0, 0, 0], ["Cu", "1d", 0.5, 0, 0.5], ["Cu", "1f", 0.5, 0.5, 0], ["Cu", "2q", 0, 0, 0.3477], ["Cu", "2r", 0, 0.5, 0.191], ["Cu", "4v", 0.5, 0.2515, 0.2569], ["In", "1g", 0, 0.5, 0.5]], "relaxed_in": "r²SCAN", "starting_structure": "a calculated one from the Alexandria database"}, "ground_state": {"method": "r²SCAN", "program": "our DFT code", "energy_above_hull_meV_per_atom": 95, "magnetic_order": "none"}, "run_times": {"this_property": ["Our DFT code, r²SCAN single point with Bader charges (12 atoms, 504 k-points): 2.5 min on 4 vCPUs (Intel Xeon)."]}}